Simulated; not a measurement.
{"formula": "RbNiNpS4", "space_group": "P2_1/m", "property": "Bader charges", "method": {"name": "r²SCAN, with Bader's analysis of the density", "program": "our DFT code", "known_error": "In our tests on over 100 crystals, our DFT code's and VASP's mean charges of an element differed by 0.01 e in the median, and by about 0.3 e at most, in perchlorates, where our DFT code's match a calculation with all the electrons."}, "notes": ["Sites are numbered by element in the order of the structure's list, and are given only where an element's atoms differ by 0.05 e or more.", "A Bader charge is not an oxidation state: in a salt it's usually smaller, and in an alloy it also counts how the atoms share the space.", "Our own script averages the atoms' charges, and gives any maximum of the density on a bond between two like atoms of a non-metal or metalloid to those atoms.", "The values leave out spin–orbit coupling.", "The remaining notes are on the crystal's structure and ground state.", "A partly filled 5f shell has several states in r²SCAN, and a calculation can end in one that is up to 0.1 eV per atom above the lowest, with another gap and another ranking of the magnetic orders.", "The ground state's moments on neptunium are the spins alone, without the orbital moments that spin–orbit coupling brings. The real moments on neptunium, and their order, may be quite different, or they may vanish.", "r²SCAN puts the filled 5f levels of neptunium too high and the empty ones too low, so the real gap may be much wider than r²SCAN's.", "r²SCAN can choose the wrong magnetic order, or give one to a crystal that really has none."], "structure": {"cell": {"a": 6.611, "b": 5.83, "c": 9.12, "beta": 107.51}, "sites": [["Rb", "2e", 0.2545, 0.25, 0.0558], ["Ni", "2e", 0.7631, 0.25, 0.6741], ["Np", "2e", 0.2555, 0.25, 0.5517], ["S", "2e", 0.5481, 0.25, 0.8157], ["S", "2e", 0.5826, 0.25, 0.4285], ["S", "4f", 0.0104, 0.5029, 0.6999]], "relaxed_in": "r²SCAN", "starting_structure": "a calculated one from the Alexandria database"}, "values": {"mean_charges_e": {"Rb": 0.84, "Ni": 0.62, "Np": 2.02, "S": -0.87}, "charges_of_unlike_sites_e": {"S1": -0.97, "S2": -0.94, "S3": -0.79}, "mean_basin_volumes_Å3": {"Rb": 27.7, "Ni": 11.8, "Np": 18.5, "S": 27.3}}, "ground_state": {"method": "r²SCAN", "program": "our DFT code", "energy_above_hull_meV_per_atom": 102, "magnetic_order": "antiferromagnetic"}, "run_times": {"this_property": ["Our DFT code, r²SCAN single point with Bader charges (14 atoms, 120 k-points, spin-polarised): 98 s on 16 vCPUs (Intel Xeon)."]}}